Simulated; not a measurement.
{"formula": "SrHI3O9", "space_group": "P2_1/c", "property": "relaxed structure and ground state", "method": {"name": "B3LYP", "program": "dft", "in_general": "The crystal is relaxed with density functional theory in a plane-wave PAW code, using B3LYP, a hybrid functional that was fitted to molecules, with a fifth of exact exchange, with spin. DFT starts from a learned potential's guess (PET-MAD or PET-OMat) where that lies near the starting structure, and from the starting structure too where the guess goes far. A few collinear magnetic orders are tried wherever a moment survives, and the relaxation keeps the starting symmetry unless such an order lowers it. All this is at 0 K, for perfectly ordered crystals, without zero-point energy, spin–orbit coupling, a Hubbard U or long-range dispersion forces. Here r²SCAN relaxes each crystal first and searches its magnetic orders. B3LYP then relaxes it again on a coarser k-mesh, and its energy is corrected to the usual mesh by the change that r²SCAN shows between the two. In HSE06, where we tested it, that leaves an error of about 2 meV per atom in an insulator, and up to 20 in a metal. Where both functionals give a crystal no moments and a gap of over 0.15 eV, and r²SCAN shows that the coarser mesh displaces its structure, that is corrected in the same way."}, "values": {"volume_Å3_per_atom": 16.38, "density_g_per_cm3": 4.44, "formation_energy_eV_per_atom": -0.775, "band_gap_eV": 5.07, "least_direct_gap_eV": 5.07, "magnetic_order": "none"}, "structure": {"cell": {"a": 7.266, "b": 16.639, "c": 7.588, "beta": 91.65}, "sites": [["Sr", "4e", 0.2282, 0.0478, 0.3616], ["H", "4e", 0.0717, 0.6306, 0.8401], ["I", "4e", 0.1459, 0.231, 0.0239], ["I", "4e", 0.2705, 0.5231, 0.3656], ["I", "4e", 0.3892, 0.6838, 0.8887], ["O", "4e", 0.1221, 0.5098, 0.1711], ["O", "4e", 0.128, 0.1855, 0.2414], ["O", "4e", 0.1366, 0.1652, 0.5981], ["O", "4e", 0.1815, 0.0518, 0.0127], ["O", "4e", 0.1937, 0.6104, 0.8033], ["O", "4e", 0.2331, 0.7492, 0.4936], ["O", "4e", 0.3963, 0.2244, 0.0018], ["O", "4e", 0.4621, 0.6171, 0.0636], ["O", "4e", 0.4806, 0.0244, 0.7962]], "relaxed_in": "B3LYP", "starting_structure": "a calculated one from the Open Quantum Materials Database", "before_relaxation": {"space_group": "P2_1/c", "cell": {"a": 6.987, "b": 15.782, "c": 7.273, "beta": 93.35}, "sites": [["Sr", "4e", 0.2431, 0.0421, 0.3818], ["H", "4e", 0.044, 0.6308, 0.8079], ["I", "4e", 0.1469, 0.2299, 0.0326], ["I", "4e", 0.2676, 0.5269, 0.3857], ["I", "4e", 0.3812, 0.6879, 0.8569], ["O", "4e", 0.1152, 0.5178, 0.1747], ["O", "4e", 0.1366, 0.1853, 0.27], ["O", "4e", 0.1562, 0.1611, 0.6247], ["O", "4e", 0.1704, 0.0576, 0.0233], ["O", "4e", 0.1725, 0.6124, 0.7589], ["O", "4e", 0.215, 0.7399, 0.4627], ["O", "4e", 0.4126, 0.218, 0.0163], ["O", "4e", 0.4408, 0.6156, 0.046], ["O", "4e", 0.4823, 0.0265, 0.8063]]}}, "notes_on_the_results": {"notes": ["Relaxed SrHI₃O₉: space group P2_1/c, 56 atoms in the primitive cell, 16.38 Å³ per atom, 4.44 g/cm³", "Neighbours: Sr has 8 O at 2.56 to 2.75 Å. H has 1 O at 1.00 Å, and faces 1 O at 1.70 Å (O–H···O 180°). I1 and I2 have 3 O at 1.81 to 1.84 Å [IO₃ trigonal pyramid]. I3 has 4 O (3 at 1.79 to 1.97 and 1 at 2.32 Å). O1 has 1 I at 1.82 Å and 2 Sr at 2.63 and 2.67 Å. O2, O4, O8 and O9 have 1 I at 1.80 to 1.82 Å and 1 Sr at 2.56 to 2.74 Å. O3 has 1 H at 1.70 Å on another atom, 1 I at 1.82 Å and 1 Sr at 2.75 Å. O5 has 1 H at 1.00 Å, 1 I at 1.97 Å and 1 Sr at 2.68 Å. O6 has 1 I at 1.79 Å. O7 has 2 I at 1.84 and 2.32 Å (126° apart).", "Formation energy: −0.775 eV per atom, from fcc Sr (space group Fm-3m), H₂ molecules, solid I₂ (space group Cmce) and O₂ molecules.", "Magnetism: no moments.", "r²SCAN had relaxed the crystal to 15.02 Å³ per atom.", "Band gap (B3LYP): 5.07 eV, direct, at the zone-boundary point k = (0.5, 0, 0). On this structure r²SCAN's gap is 3.82 eV, and direct. Here k is in the reciprocal axes of the conventional cell."]}, "run_times": {"this_calculation": ["The learned potential PET-MAD, first guess at the structure, which DFT may not use (56 atoms): 27 s on 4 vCPUs (AMD EPYC).", "r²SCAN single point, 3 runs (56 atoms): from 14 s (12 k-points, spin-polarised) to 50 s (48 k-points) on 16 vCPUs, summing to 83 s.", "r²SCAN single point (56 atoms, 6 k-points): 16 s on 4 vCPUs (AMD EPYC).", "r²SCAN relaxation (56 atoms, 12 k-points, 10 steps): 1.9 min on 16 vCPUs (Intel Xeon).", "B3LYP relaxation (56 atoms, 6 k-points, 10 steps): 1.9 min on 32 vCPUs (AMD EPYC).", "r²SCAN single point with band energies, 3 runs (56 atoms, 12 k-points): from 31 s (bands at 44 k-points) to 1.8 min (bands at 49 k-points) on 16 vCPUs, summing to 3.1 min.", "B3LYP single point with band energies (56 atoms, 6 k-points, bands at 3 k-points): 48 s on 32 vCPUs (AMD EPYC).", "Together these used 3.2 vCPU-hours."]}}